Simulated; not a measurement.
{"formula": "Li2OsBr6", "space_group": "P-31m", "property": "orbital make-up of the electronic states", "method": {"name": "r²SCAN+rVV10, with Löwdin's projections of the states", "program": "our DFT code", "known_error": "In our tests on 61 crystals, our DFT code and VASP agreed within 0.05 eV on a centre and 1 point on a share nine times in ten, but another choice of orbitals often changes a share by 10 to 60% of itself, and typically moves a centre by 0.1 eV, or by 0.3 for an early metal's d and 0.7 for a metal's p."}, "notes": ["Our DFT code projects the states on free atoms' orbitals, made orthogonal by Löwdin's method, and our own script averages over energy, so counts and shares are approximate.", "A shell's centre is the mean energy of the middle 80% of its filled states, over all its element's atoms, and its marks are the means around their 10% and 90% points. Its count includes its share of the bonds, so a formally empty shell has one too.", "Energies are from the valence-band top, and states are counted down to −12 eV, or −17 for Br 4p. A shell may have gaps between its marks, so its centre is a mean and needn't be a level. Weight in a distant band can pull a mark far out, and the centre too.", "The shares of the highest filled and the lowest empty state are means over any states that are degenerate with them. Those within 0.3 eV can differ, since a flatter band nearby can outweigh that state.", "The rest of the states lies in shells that aren't named, such as most elements' outer s, or in no orbital, as between the atoms. Most metals' empty p shells aren't projected on, so their neighbours' counts and shares take in part of that weight.", "These states are calculated without spin–orbit coupling, which would split Br 4p and Os 5d.", "The remaining notes are on the crystal's structure and ground state.", "Without a U, the gap in r²SCAN+rVV10 of a compound with moments on an open d shell can be several times too narrow.", "The magnetic orders were compared without spin–orbit coupling, which is strong on Os, and can change which is lowest.", "r²SCAN+rVV10 can choose the wrong magnetic order, or give one to a crystal that really has none."], "caution": "The crystal's structure or ground state is in some doubt; see the notes after the results.", "values": {"filled_shells": {"Os 5d": {"electrons_per_atom": 6.3, "centre_eV": -3.24, "lower_mark_eV": -5.0, "upper_mark_eV": -0.3}, "Br 4p": {"electrons_per_atom": 5.4, "centre_eV": -2.84, "lower_mark_eV": -4.9, "upper_mark_eV": -1.3}}, "shares_within_0.3_eV_of_the_valence_band_top_percent": {"Os 5d": 63, "Br 4p": 35, "the rest": 2}, "shares_within_0.3_eV_of_the_conduction_band_bottom_percent": {"Os 5d": 70, "Br 4p": 28, "the rest": 2}, "shares_of_the_highest_filled_state_percent": {"Os 5d": 60, "Br 4p": 38, "the rest": 2}, "shares_of_the_lowest_empty_state_percent": {"Os 5d": 71, "Br 4p": 25, "the rest": 4}}, "structure": {"cell": {"a": 6.517, "c": 6.153}, "sites": [["Li", "2c", "1/3", "2/3", 0], ["Os", "1a", 0, 0, 0], ["Br", "6k", 0.312, 0, 0.2359]], "relaxed_in": "r²SCAN+rVV10", "starting_structure": "a calculated one, made by putting other elements into a structure from the Materials Project or the Crystallography Open Database and relaxing it with the learned potential PET-OMat"}, "ground_state": {"method": "r²SCAN+rVV10", "program": "our DFT code", "energy_above_hull_meV_per_atom": 3, "magnetic_order": "antiferromagnetic"}, "notes_on_the_results": {"notes": ["The remaining notes are on the crystal's structure and ground state.", "In its magnetic order, a distortion strains the crystal by up to 0.5% and shifts atoms by up to 0.01 Å, which is averaged out in the structure that is given.", "By the formula's charges, its Os has four 5d electrons, and in an octahedron spin–orbit coupling usually leaves such an ion with no moment (J = 0). So the real crystal may well have no moments on Os, and no order of them. In our tests K₂OsBr₆ and Ba₂YIrO₆ kept their moments even with the coupling, though both are really non-magnetic (Warzanowski et al., doi:10.1103/PhysRevB.108.125120, 2023; and Hammerath et al., arXiv:1707.06027, 2017)."]}, "run_times": {"this_property": ["Our DFT code, r²SCAN+rVV10 single point with density of states (18 atoms, 80 k-points, 490-point k-mesh for the density of states, spin-polarised): 3.4 min on 16 vCPUs (Intel Xeon)."]}}